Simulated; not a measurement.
{"formula": "Cs2SO4", "space_group": "Pnma", "property": "relaxed structure and ground state", "method": {"name": "B3LYP", "program": "dft", "in_general": "The crystal is relaxed with density functional theory in a plane-wave PAW code, using B3LYP, a hybrid functional that was fitted to molecules, with a fifth of exact exchange, with spin. DFT starts from a learned potential's guess (PET-MAD or PET-OMat) where that lies near the starting structure, and from the starting structure too where the guess goes far. A few collinear magnetic orders are tried wherever a moment survives, and the relaxation keeps the starting symmetry unless such an order lowers it. All this is at 0 K, for perfectly ordered crystals, without zero-point energy, spin–orbit coupling, a Hubbard U or long-range dispersion forces. Here r²SCAN relaxes each crystal first and searches its magnetic orders. B3LYP then relaxes it again on a coarser k-mesh, and its energy is corrected to the usual mesh by the change that r²SCAN shows between the two. In HSE06, where we tested it, that leaves an error of about 2 meV per atom in an insulator, and up to 20 in a metal. Where both functionals give a crystal no moments and a gap of over 0.15 eV, and r²SCAN shows that the coarser mesh displaces its structure, that is corrected in the same way."}, "values": {"volume_Å3_per_atom": 21.71, "density_g_per_cm3": 3.95, "formation_energy_eV_per_atom": -1.927, "band_gap_eV": 6.9, "least_direct_gap_eV": 6.9, "magnetic_order": "none"}, "structure": {"cell": {"a": 8.456, "b": 6.389, "c": 11.251}, "sites": [["Cs", "4c", 0.0057, 0.25, 0.1998], ["Cs", "4c", 0.3248, 0.25, 0.9122], ["S", "4c", 0.2638, 0.25, 0.5833], ["O", "4c", 0.2045, 0.25, 0.4584], ["O", "4c", 0.439, 0.25, 0.5845], ["O", "8d", 0.2037, 0.0597, 0.645]], "relaxed_in": "B3LYP", "starting_structure": "a measured one from the Crystallography Open Database", "before_relaxation": {"space_group": "Pnma", "cell": {"a": 8.239, "b": 6.256, "c": 10.937}, "sites": [["Cs", "4c", 0.0112, 0.25, 0.2015], ["Cs", "4c", 0.323, 0.25, 0.9094], ["S", "4c", 0.2594, 0.25, 0.5827], ["O", "4c", 0.2023, 0.25, 0.4546], ["O", "4c", 0.4374, 0.25, 0.5867], ["O", "8d", 0.1961, 0.0576, 0.6446]]}}, "measured": ["Measured at an unlisted temperature: a = 8.239 Å, b = 6.256 Å and c = 10.937 Å (Weber et al., Journal of Physics: Condensed Matter 1, 8543, 1989; COD 1530987). The relaxed volume is 7.8% larger. In the measured cell, the relaxed fractional coordinates put every atom within 0.07 Å of its measured place."], "notes_on_the_results": {"notes": ["Relaxed Cs₂SO₄: space group Pnma, 28 atoms in the primitive cell, 21.71 Å³ per atom, 3.95 g/cm³", "Neighbours: Cs1 has 9 O at 3.11 to 3.48 Å. Cs2 has 10 O at 3.25 to 3.52 Å [1 more O at 3.81 Å]. S has 4 O (1 at 1.48 and 3 at 1.49 Å). O1 has 1 S at 1.49 Å and 5 Cs at 3.11 to 3.52 Å. O2 has 1 S at 1.48 Å and 4 Cs (1 at 3.25, 1 at 3.26 and 2 at 3.48 Å). O3 has 1 S at 1.49 Å and 5 Cs at 3.18 to 3.49 Å. The shortest Cs–S distance is 3.71 Å.", "Formation energy: −1.927 eV per atom, from bcc Cs (space group Im-3m), orthorhombic S₈ (space group Fddd) and O₂ molecules.", "Magnetism: no moments.", "r²SCAN had relaxed the crystal to 20.29 Å³ per atom.", "Band gap (B3LYP): 6.90 eV, direct, at Γ. The valence bands are as high at a point near k = (0, 0.2, 0), to within 0.01 eV. On this structure r²SCAN's gap is 5.62 eV, and direct. Here k is in the reciprocal axes of the conventional cell."]}, "run_times": {"this_calculation": ["r²SCAN single point, 2 runs (28 atoms): 13 s (8 k-points) and 94 s (24 k-points, spin-polarised) on 4 vCPUs (AMD EPYC).", "r²SCAN single point, 2 runs (28 atoms, 72 k-points): 9 to 15 s each on 16 vCPUs.", "r²SCAN relaxation (28 atoms, 24 k-points, 6 steps): 39 s on 16 vCPUs (AMD EPYC).", "B3LYP relaxation (28 atoms, 8 k-points, 7 steps): 4.8 min on 16 vCPUs (AMD EPYC).", "r²SCAN single point with band energies, 2 runs (28 atoms, 18 k-points): 18 s (bands at 55 k-points) and 18 s (bands at 11 k-points) on 16 vCPUs.", "B3LYP single point with band energies (28 atoms, 12 k-points, bands at 1 k-point): 69 s on 16 vCPUs (AMD EPYC).", "Together these used 2.2 vCPU-hours."]}}